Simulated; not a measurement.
{"formula": "DyAgSe2", "space_group": "I4_1md", "property": "refractive index and optical absorption", "method": {"name": "r²SCAN by independent particles, moved to HSE06's gap, without excitons, local fields, phonons or spin–orbit coupling", "program": "our DFT code"}, "notes": ["The 4f electrons of Dy are held in the core, so every transition from or to them is missing, and the real crystal can absorb light below these onsets.", "The onsets share the error of HSE06's gap. In our tests on 80 compounds of Cu or Ag, HSE06 missed the measured gap by 0.35 eV on average, and was usually too narrow.", "The remaining notes are on the crystal's structure and ground state.", "A real form can lie above another if it is made at high pressure or temperature. DFT can also misrank two forms, as r²SCAN puts rutile above anatase, and hcp Co above bcc.", "Dy is calculated as trivalent, with its 4f electrons held in the core, so their moment and levels are left out. Its PAW file is pslibrary's, regenerated with an added f projector that was set by agreement with VASP.", "r²SCAN puts Cu's and Ag's filled d levels too high, so such a compound's gap is typically 0.6 to 1.1 eV too narrow, and can close."], "structure": {"cell": {"a": 5.655, "c": 12.314}, "sites": [["Ag", "4a", 0, 0, 0], ["Dy", "4a", 0, 0, 0.4644], ["Se", "4a", 0, 0, 0.2303], ["Se", "4a", 0, 0, 0.6951]], "relaxed_in": "r²SCAN", "starting_structure": "a calculated one from the Materials Project"}, "values": {"refractive_index_at_long_wavelengths": 2.75, "electronic_permittivity": 7.55, "refractive_index_at_589_nm": 3.04, "refractive_index_at_589_nm_by_polarisation": {"across c": 3.09, "along c": 2.93}, "birefringence_at_long_wavelengths": 0.116, "birefringence_at_589_nm": 0.158, "abbe_number": null, "onset_of_direct_absorption_at_1_per_μm_eV": 2.59, "onset_above_band_gap_eV": 1.17, "onset_of_direct_absorption_at_10_per_μm_eV": 3.13, "direct_absorption_at_589_nm_per_μm": 0, "efficiency_of_an_ideal_solar_cell_0.5_μm_thick_by_direct_absorption_percent": 4.9}, "ground_state": {"method": "r²SCAN", "program": "our DFT code", "energy_above_hull_meV_per_atom": 37, "magnetic_order_without_4f_moments": "none"}, "notes_on_the_results": {"notes": ["Every transition is moved up by 0.44 eV, which makes the least direct gap 2.52 eV, as in HSE06. The band gap in HSE06 is 1.43 eV, and without phonons nothing is absorbed between the two.", "The transition across r²SCAN's least direct gap, at Γ, is allowed: its Kane energy 2|p|²/m is 3.88 eV, as a mean over polarisations (0.00 across c and 12 along c).", "Some polarisation reaches 1 per μm at 2.53 eV, and at 2.86 eV all of them do, a spread of 0.33 eV. By axis, it is first reached at 2.86 eV across c and 2.53 eV along c.", "Up to 10 eV, the mean ε₂, smoothed by 0.1 eV, has peaks of 13 at 3.9 eV, 9.0 at 5.6 eV and 9.1 at 6.5 eV.", "The mean index rises by 0.3342 from 656 to 486 nm, for an Abbe number of 6.1, which doesn't count, since the crystal absorbs at or near those wavelengths.", "Sunlight (AM1.5G) offers 31.8 mA/cm² above the band gap of 1.43 eV, of which a film 500 nm thick on a mirror, with no reflection at its front, absorbs 4.9 by direct transitions. With only the radiative loss of a perfect absorber with that gap, a film's efficiency would be 4.9%. With so indirect a gap a real film also absorbs with a phonon's help, as silicon does, and could be far more efficient.", "The remaining notes are on the crystal's structure and ground state.", "The crystal lies 37 meV per atom above another structure of this formula, one built by analogy with a form of DyAgTe₂, in space group P-42_1m."], "on_the_method": {"known_error": "We have no test with 4f electrons held in the core, and in our tests on 54 other crystals with direct gaps over 1.2 eV, it missed the refractive index measured below the gap by 3% on average."}}, "run_times": {"this_property": ["Our DFT code, HSE06 single point with band energies (8 atoms, 75 k-points, bands at 3 k-points): 79 s on 16 vCPUs (AMD EPYC).", "Our DFT code, r²SCAN single point with independent-particle optics, 2 runs (8 atoms, 75 k-points): 15 s (1 k-point for the optics, 25 empty bands) and 1.9 min (47 empty bands, k·p interpolation between the k-points) on 4 vCPUs (AMD EPYC).", "Together these used 29 vCPU-minutes."]}}